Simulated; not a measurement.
{"formula": "C14H15ClN2OPd", "space_group": "P-1", "property": "refractive index and optical absorption", "method": {"name": "r²SCAN+rVV10 by independent particles, moved to HSE06's gap, without excitons, local fields, phonons or spin–orbit coupling", "program": "dft", "known_error": "In our tests on three crystals of molecules or rare-gas atoms the refractive index was 6 to 9% too high, partly because their relaxed cells are denser than the measured ones."}, "notes": ["If this gap lies between the filled and the empty d levels of Pd, excitations within that shell can absorb light far below it.", "The onsets rest on HSE06's gap, which is too narrow in such crystals, and leave out excitons, which lower a real edge and so take back much of that error, or reverse it. In our two tests, that gap lay 0.3 and 0.4 eV above the measured edge of absorption.", "Coordinates of k are in the reciprocal axes of the conventional cell.", "The remaining notes are on the crystal's structure and ground state.", "In a crystal of molecules, the gap in r²SCAN+rVV10 was typically 35 to 45% narrower than by G₀W₀ in our tests."], "values": {"refractive_index_at_long_wavelengths": 1.84, "electronic_permittivity": 3.39, "refractive_index_at_589_nm": 1.91, "refractive_index_at_589_nm_by_polarisation": {"at 45° from b": 1.66, "at 36° from c": 1.97, "at 46° from a": 2.06}, "birefringence_at_long_wavelengths": 0.336, "birefringence_at_589_nm": 0.399, "abbe_number": 16, "onset_of_direct_absorption_at_1_per_μm_eV": 3.59, "onset_above_band_gap_eV": 0.0, "onset_of_direct_absorption_at_10_per_μm_eV": 3.86, "direct_absorption_at_589_nm_per_μm": 0, "efficiency_of_an_ideal_solar_cell_0.5_μm_thick_by_direct_absorption_percent": 0.9}, "structure": {"cell": {"a": 9.055, "b": 9.07, "c": 9.977, "alpha": 90.13, "beta": 108.75, "gamma": 115.63}, "sites": [["N", "2i", 0.2209, 0.3055, 0.0781], ["N", "2i", 0.2741, 0.1384, 0.7316], ["H", "2i", 0.0592, 0.1116, 0.6058], ["H", "2i", 0.0948, 0.8019, 0.858], ["H", "2i", 0.1692, 0.4076, 0.5318], ["H", "2i", 0.1663, 0.5842, 0.4543], ["H", "2i", 0.1721, 0.6591, 0.6996], ["H", "2i", 0.1913, 0.5034, -0.0047], ["H", "2i", 0.1893, 0.6217, 0.2186], ["H", "2i", 0.2369, 0.1093, 0.1761], ["H", "2i", 0.2373, 0.211, 0.4059], ["H", "2i", 0.2794, 0.8986, 0.114], ["H", "2i", 0.3258, 0.9791, 0.546], ["H", "2i", 0.3667, 0.5793, 0.5434], ["H", "2i", 0.4455, 0.6342, 0.7914], ["H", "2i", 0.4564, 0.8577, 0.3917], ["H", "2i", 0.4975, 0.958, 0.6807], ["Pd", "2i", 0.2391, 0.2259, 0.8962], ["C", "2i", 0.2052, 0.445, 0.0899], ["C", "2i", 0.206, 0.5106, 0.2156], ["C", "2i", 0.2126, 0.7869, 0.8996], ["C", "2i", 0.2229, 0.4316, 0.3352], ["C", "2i", 0.2308, 0.2245, 0.1909], ["C", "2i", 0.2322, 0.2831, 0.3195], ["C", "2i", 0.2298, 0.5037, 0.4734], ["C", "2i", 0.2582, 0.7099, 0.8106], ["C", "2i", 0.3192, 0.8453, 0.0432], ["C", "2i", 0.4105, 0.1142, 0.7547], ["C", "2i", 0.4145, 0.6967, 0.8629], ["C", "2i", 0.4446, 0.0435, 0.6403], ["C", "2i", 0.4728, 0.238, 0.9959], ["C", "2i", 0.4743, 0.832, 0.0957], ["O", "2i", 0.1549, 0.0938, 0.5939], ["Cl", "2i", 0.0442, 0.8046, 0.2657]], "relaxed_in": "r²SCAN+rVV10", "starting_structure": "a measured one from the Crystallography Open Database"}, "ground_state": {"method": "r²SCAN+rVV10", "program": "dft", "energy_above_hull_meV_per_atom": 233, "magnetic_order": "none"}, "notes_on_the_results": {"notes": ["Every transition is moved up by 0.89 eV, which makes the least direct gap 3.59 eV, as in HSE06. That is also its band gap, to within 0.02 eV.", "The transition across r²SCAN+rVV10's least direct gap, at a point near k = (0.36, 0.02, −0.65), is weak: its Kane energy 2|p|²/m is 0.25 eV, as a mean over polarisations. The first transition at that point whose mean Kane energy is 1 eV or more lies 1.28 eV higher.", "Some polarisation reaches 1 per μm at 3.59 eV, and at 3.90 eV all of them do, a spread of 0.32 eV. The first polarisation lies at 47° from c and the last at 51° from a, 87° apart.", "Up to 11 eV, the mean ε₂, smoothed by 0.1 eV, has peaks of 2.6 at 4.4 eV, 3.7 at 5.3 eV, 4.6 at 6.1 eV and 2.2 at 7.3 eV."]}, "run_times": {"this_property": ["HSE06 single point with band energies (68 atoms, 18 k-points, bands at 7 k-points): 74 s on 32 vCPUs (Intel Xeon).", "r²SCAN+rVV10 single point with independent-particle optics (68 atoms, 3×3×3 k-mesh, 288 bands, k·p interpolation between the k-points): 48 s on 16 vCPUs (AMD EPYC).", "r²SCAN+rVV10 single point with independent-particle optics (68 atoms, 3×3×3 k-mesh, 1 k-point for the optics, 106 empty bands): 61 s on 16 vCPUs (Intel Xeon).", "Together these used 69 vCPU-minutes."]}}